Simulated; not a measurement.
{"formula": "NH4YbP2O7", "space_group": "P2_1/c", "property": "magnetic ground state among collinear orders", "method": {"name": "r²SCAN", "program": "dft", "known_error": "On compounds of Ce, Yb and the actinides in our tests, it told rightly whether a magnet has a net moment or is an antiferromagnet in 29 of 41, and gave moments to 30 of 43 that have no magnetic order. Its competing phases and elements may have used any of our builds. Put on one zero, their energies agreed within 0.13 meV per atom in nine of ten, but about one magnetic run in fifty ended in another state."}, "notes": ["The moments are spins alone, and a site's is that within a sphere whose radius is about 0.4 of its atom's shortest bond.", "The values with spin–orbit coupling rest on a further run, with no atom moved and the spins started along c. All the others leave it out.", "r²SCAN binds trivalent Yb too weakly, by about 0.6 eV for each Yb atom beyond its usual error, and divalent YbCl₂ by 0.4, in our tests against measurement. It also puts Yb's filled 4f levels too high, which narrows the gap of a compound of divalent Yb or closes it.", "Beside the open 4f shell of trivalent Ce, Eu or Yb, the gap in r²SCAN usually opens at the 4f levels, and was 4 to 8 times too narrow in our tests on five oxides.", "With spin–orbit coupling a gap in r²SCAN is usually too narrow, so it needn't be nearer the real one than the gap without."], "caution": "Some of these results are doubtful; see the notes after them.", "values": {"magnetic_order": "ferromagnetic", "kind_of_order_is_decided_in_this_method": false, "net_moment_μB_per_formula_unit": 1.0, "magnetisation_T": 0.068, "site_moments_μB": {"Yb": 0.95}, "with_spin_orbit": {"sizes_of_spin_moments_μB": {"Yb": 0.87}, "net_spin_moment_μB_per_formula_unit": 0.92}, "without_it_on_the_same_k_points": {"sizes_of_spin_moments_μB": {"Yb": 0.95}, "net_spin_moment_μB_per_formula_unit": 1.0}}, "structure": {"cell": {"a": 7.525, "b": 10.941, "c": 8.616, "beta": 104.39}, "sites": [["N", "4e", 0.1988, 0.1679, 0.0553], ["H", "4e", 0.108, 0.2371, 1.016], ["H", "4e", 0.1342, 0.102, 0.1079], ["H", "4e", 0.2359, 0.1315, 0.9583], ["H", "4e", 0.3153, 0.1985, 0.1378], ["Yb", "4e", 0.2329, 0.6022, 0.2513], ["P", "4e", 0.1346, 0.9014, 0.3162], ["P", "4e", 0.4448, 0.6387, 0.6819], ["O", "4e", 0.0154, 0.0026, 0.2211], ["O", "4e", 0.0799, 0.724, 0.7441], ["O", "4e", 0.1439, 0.5931, 0.9924], ["O", "4e", 0.3323, 0.6182, 0.5127], ["O", "4e", 0.3396, 0.5696, 0.7989], ["O", "4e", 0.3671, 0.0793, 0.7826], ["O", "4e", 0.4613, 0.727, 0.2314]], "relaxed_in": "r²SCAN", "starting_structure": "a measured one from the Crystallography Open Database"}, "ground_state": {"method": "r²SCAN", "program": "dft", "energy_above_hull_meV_per_atom": 0}, "notes_on_the_results": {"notes": ["The lowest orders that were compared lie within 1 meV per magnetic atom of each other, so in this method the crystal would order only below about 10 K, if at all, unless other pairs of spins couple more strongly.", "The magnetic order is undecided, since the lowest states are too close to rank with confidence. One of them has opposed spins and no net moment, and the values are for another.", "This is the lowest state found from 14 collinear starts. With the full k-points, and relaxed only where that promised a gain, the best other state, in which the share of Yb–Yb pairs that are opposed is all at 5.34 Å, all at 5.39 Å and all at 5.56 Å, lies within 0.1 meV per Yb of it. An order that turns over less often, as with two layers up and two down, or unevenly, as with one spin in four, lies closer to parallel spins, at 0.0 meV per Yb with the full k-points, but isn't counted as the best other state. The gap depends on the order: in r²SCAN and on the same k-points, another state, with opposed spins and no net moment, has a gap that is 0.08 eV wider.", "The ground state's band edges weren't searched for again with spin–orbit coupling, so its gap with that may be too wide."]}}